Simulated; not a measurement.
{"material": "amorphous Al₁O₁.₀₉N₀.₂₇ on GaAs", "family": "amorphous insulators on silicon, germanium and other cubic channels", "design": {"channel": "GaAs", "host": "Al", "guest": null, "share": 0.3, "nitrogen": 0.2}, "what": "one periodic stack of amorphous Al₁O₁.₀₉N₀.₂₇ and GaAs(001), with two interfaces", "formula": "Al69Ga48As40N21O84", "method": "A stack is periodic, with two abrupt interfaces on GaAs(001), and has no native oxide, interlayer, hydrogen or fixed charge. Both of the channel's faces end in Ga. The insulator has just enough extra anions to take the electrons of the faces' cut bonds. The insulator was melted and quenched between the faces by the learned potential PET-MAD, with every mass set to 25 u, under restraints that keep the channel whole, its back bonds free of anions, the anions apart and the film unpolarised. Then r²SCAN relaxed it for up to about eight steps at one k-point, with the channel's inner planes held, and lined up the two sides by the potentials at their atoms. The insulator's edges are medians over 6 cells of the glass alone, which PET-MAD quenched and r²SCAN relaxed. They are from PBE0 with 1/ε∞ of exact exchange, in one snapshot of PET-MAD's zero-point and 300 K vibrations. The channel's edges are HSE06's at r²SCAN's lattice, with the valence edge raised as spin–orbit coupling raises r²SCAN's. The code is our DFT code, but for the channel's lattice and spin–orbit shift and the glass's ε∞, which are VASP's.", "check_against_measurements": {"summary": "This method failed its check, against internal photoemission from one group on 12 channels and photoemission from seven groups on silicon. Between channels, a change in the insulator's conduction edge over the channel's valence edge was 0.68 eV off (root mean square), where 0.5 was allowed and predicting no change gives 0.70. A change of insulator was 0.69 eV off for electrons, against 0.64, and 0.87 for holes, against 0.92. Without silica, both were about twice as far off as predicting no change. Against internal photoemission, the conduction edges of insulators other than silica lay 0.5 eV too low on silicon, on average, and 0.5 eV too high on germanium. Barriers for holes were 0.7 eV too high on average, and Al₂O₃'s and HfO₂'s on silicon 0.9 to 2.3 eV too high. Nine of the alloy channels weren't compared, SiGe among them. The channel's gap, which the barrier for electrons subtracts, is unchecked, as are the density, the permittivity and the bonds.", "properties": {}}, "caveats": ["The potential feels no long-range field, and it sets where the ions near the interface end up, and so the interface's dipole. Melting eight pairs again in r²SCAN moved their mean barriers by up to 0.7 eV, and the standard errors leave that out.", "A stack has a gap if r²SCAN gives it over 0.3 eV at its one k-point. The others are averaged in, and the mean is unsound if they are the majority.", "By our own rule, a cell is partly crystallised if its cations' strongest Bragg peak is over half a perfect crystal's. Glassy ones have 0.15 to 0.4 of it, and some lie between.", "The hybrid's gaps of these glasses can miss those of real films by about 2 eV either way. Silica's is 9.9 eV against a measured 8.9 (Afanas'ev and Stesmans, 2000)."], "against_photoemission": "This very pair wasn't compared. In the check's Al₂O₃ on GaAs, the insulator's conduction edge over the channel's valence edge is 0.12 eV below one group's measured value, and the barrier for holes is 1.19 eV above what follows from that group's gap of the insulator. Nitrogen moves the valence edge, and this design may miss by another amount.", "this_stack": {"electron_barrier_ev": 2.443, "hole_barrier_ev": 2.255, "r2scan_gap_at_one_k_point_ev": 1.368}, "mean_of_all_stacks": {"electron_barrier_ev": 1.871, "hole_barrier_ev": 2.823, "percent_with_a_gap": 90.0}, "partly_crystallised": false, "strongest_bragg_peak_of_the_cations": 0.188, "mean_atom_of_the_channel_faces": {"bonds_to_insulator_anions": 1.875, "bonds_to_insulator_cations": 0.312, "bonds_along_the_face": 0.0, "share_with_under_four_bonds": 0.125}, "largest_force_left_ev_angstrom": 0.087, "quench_ps": 14.4, "structure_from_learned_potential": {"lattice_angstrom": [[11.336, 0.0, 0.0], [0.0, 11.336, 0.0], [0.0, 0.0, 31.897]], "sites_fractional": [["Ga", 0.0019, 0.0275, 0.447], ["Ga", 0.2408, 0.2288, 0.4386], ["Ga", 0.0277, 0.5194, 0.4563], ["Ga", 0.2189, 0.7278, 0.4454], ["Ga", 0.5289, 0.0144, 0.4398], ["Ga", 0.7437, 0.2289, 0.4485], ["Ga", 0.4872, 0.5141, 0.4388], ["Ga", 0.7211, 0.7341, 0.44], ["As", 0.1222, 0.3777, 0.4032], ["As", 0.3841, 0.1219, 0.3985], ["As", 0.1151, 0.8787, 0.4047], ["As", 0.3672, 0.6383, 0.3963], ["As", 0.6209, 0.3697, 0.4047], ["As", 0.8782, 0.1359, 0.3974], ["As", 0.6257, 0.8738, 0.3936], ["As", 0.8816, 0.6214, 0.4071], ["Ga", 0.0046, 0.257, 0.3545], ["Ga", 0.2478, 0.9943, 0.3569], ["Ga", 0.9981, 0.7495, 0.3579], ["Ga", 0.249, 0.4996, 0.356], ["Ga", 0.5039, 0.2527, 0.3548], ["Ga", 0.7565, 0.0049, 0.354], ["Ga", 0.498, 0.7502, 0.352], ["Ga", 0.7523, 0.4975, 0.3593], ["As", 0.125, 0.125, 0.311], ["As", 0.375, 0.375, 0.311], ["As", 0.125, 0.625, 0.311], ["As", 0.375, 0.875, 0.311], ["As", 0.625, 0.125, 0.311], ["As", 0.875, 0.375, 0.311], ["As", 0.625, 0.625, 0.311], ["As", 0.875, 0.875, 0.311], ["Ga", 0.0, 0.0, 0.2666], ["Ga", 0.25, 0.25, 0.2666], ["Ga", 0.0, 0.5, 0.2666], ["Ga", 0.25, 0.75, 0.2666], ["Ga", 0.5, 0.0, 0.2666], ["Ga", 0.75, 0.25, 0.2666], ["Ga", 0.5, 0.5, 0.2666], ["Ga", 0.75, 0.75, 0.2666], ["As", 0.125, 0.375, 0.2221], ["As", 0.375, 0.125, 0.2221], ["As", 0.125, 0.875, 0.2221], ["As", 0.375, 0.625, 0.2221], ["As", 0.625, 0.375, 0.2221], ["As", 0.875, 0.125, 0.2221], ["As", 0.625, 0.875, 0.2221], ["As", 0.875, 0.625, 0.2221], ["Ga", 0.0, 0.25, 0.1777], ["Ga", 0.25, 0.0, 0.1777], ["Ga", 0.0, 0.75, 0.1777], ["Ga", 0.25, 0.5, 0.1777], ["Ga", 0.5, 0.25, 0.1777], ["Ga", 0.75, 0.0, 0.1777], ["Ga", 0.5, 0.75, 0.1777], ["Ga", 0.75, 0.5, 0.1777], ["As", 0.125, 0.125, 0.1333], ["As", 0.375, 0.375, 0.1333], ["As", 0.125, 0.625, 0.1333], ["As", 0.375, 0.875, 0.1333], ["As", 0.625, 0.125, 0.1333], ["As", 0.875, 0.375, 0.1333], ["As", 0.625, 0.625, 0.1333], ["As", 0.875, 0.875, 0.1333], ["Ga", 0.9994, 0.0051, 0.0874], ["Ga", 0.2523, 0.2538, 0.0844], ["Ga", 0.0043, 0.5018, 0.0886], ["Ga", 0.2444, 0.7608, 0.0877], ["Ga", 0.5032, 0.0013, 0.0864], ["Ga", 0.7453, 0.2528, 0.092], ["Ga", 0.4923, 0.502, 0.0903], ["Ga", 0.7569, 0.7479, 0.0913], ["As", 0.1288, 0.392, 0.0392], ["As", 0.3868, 0.1294, 0.0359], ["As", 0.1322, 0.8979, 0.0392], ["As", 0.3708, 0.6312, 0.0458], ["As", 0.6277, 0.3838, 0.0488], ["As", 0.8675, 0.137, 0.046], ["As", 0.6489, 0.8781, 0.0462], ["As", 0.8868, 0.6392, 0.0451], ["Ga", 0.9546, 0.3032, 0.0086], ["Ga", 0.2559, 0.0194, 0.9843], ["Ga", 0.0059, 0.7685, 0.9975], ["Ga", 0.2299, 0.5551, 0.9935], ["Ga", 0.5462, 0.2444, 0.9993], ["Ga", 0.7747, 0.001, 0.9952], ["Ga", 0.5447, 0.7154, 0.0141], ["Ga", 0.7647, 0.5023, 0.0072], ["O", 0.9439, 0.184, 0.7447], ["O", 0.1591, 0.876, 0.7003], ["Al", 0.9164, 0.1707, 0.5256], ["Al", 0.9226, 0.7773, 0.6304], ["O", 0.4666, 0.1749, 0.811], ["Al", 0.2751, 0.5868, 0.5133], ["N", 0.9529, 0.9242, 0.6142], ["Al", 0.1533, 0.4868, 0.9066], ["O", 0.9986, 0.5536, 0.9078], ["O", 0.2602, 0.0183, 0.5367], ["O", 0.1395, 0.0486, 0.7722], ["O", 0.9675, 0.4644, 0.5093], ["Al", 0.8307, 0.0193, 0.6126], ["Al", 0.3551, 0.5859, 0.902], ["O", 0.8123, 0.2832, 0.5007], ["O", 0.9457, 0.6336, 0.8088], ["O", 0.1805, 0.1138, 0.6078], ["Al", 0.2377, 0.7004, 0.8443], ["Al", 0.8194, 0.9842, 0.8358], ["Al", 0.7576, 0.3268, 0.9353], ["N", 0.2783, 0.5027, 0.9433], ["Al", 0.3064, 0.9018, 0.9024], ["Al", 0.5082, 0.7534, 0.8633], ["Al", 0.6468, 0.3363, 0.6756], ["O", 0.8129, 0.2201, 0.8997], ["N", 0.6823, 0.9405, 0.6241], ["O", 0.6248, 0.6094, 0.4598], ["Al", 0.5248, 0.9171, 0.9416], ["O", 0.3147, 0.9843, 0.8484], ["N", 0.4312, 0.5001, 0.4961], ["O", 0.4464, 0.3374, 0.5656], ["Al", 0.6685, 0.7736, 0.6268], ["N", 0.1811, 0.8003, 0.7994], ["Al", 0.9813, 0.4048, 0.6285], ["O", 0.4884, 0.8907, 0.8891], ["Al", 0.4327, 0.6957, 0.776], ["N", 0.6231, 0.7637, 0.6832], ["Al", 0.9526, 0.2278, 0.8634], ["Al", 0.2447, 0.5029, 0.6069], ["Al", 0.6385, 0.8619, 0.7882], ["Al", 0.6853, 0.5517, 0.5993], ["O", 0.7591, 0.5715, 0.8436], ["N", 0.5542, 0.6615, 0.6103], ["Al", 0.2482, 0.9505, 0.7977], ["O", 0.5134, 0.0004, 0.6929], ["O", 0.1283, 0.6488, 0.7187], ["O", 0.2144, 0.8985, 0.6219], ["O", 0.7006, 0.5152, 0.5416], ["O", 0.7833, 0.9876, 0.8914], ["O", 0.7039, 0.5196, 0.7209], ["Al", 0.4547, 0.3215, 0.7951], ["N", 0.8797, 0.8333, 0.8447], ["Al", 0.029, 0.1421, 0.789], ["O", 0.7237, 0.4506, 0.904], ["Al", 0.0674, 0.3932, 0.547], ["O", 0.6357, 0.238, 0.9513], ["O", 0.6993, 0.2552, 0.7926], ["O", 0.2817, 0.3649, 0.6352], ["O", 0.0959, 0.7436, 0.869], ["O", 0.6338, 0.1862, 0.5931], ["O", 0.7379, 0.73, 0.9154], ["O", 0.3207, 0.9681, 0.7481], ["Al", 0.8293, 0.4177, 0.5319], ["O", 0.0838, 0.2486, 0.8238], ["O", 0.9139, 0.0095, 0.9664], ["O", 0.261, 0.4331, 0.7135], ["N", 0.6724, 0.4029, 0.6228], ["Al", 0.8391, 0.4461, 0.7111], ["Al", 0.4336, 0.123, 0.6681], ["Al", 0.0864, 0.9948, 0.6328], ["Al", 0.8351, 0.8395, 0.9015], ["N", 0.7827, 0.2987, 0.7018], ["O", 0.1126, 0.4602, 0.7927], ["O", 0.95, 0.7978, 0.9399], ["O", 0.2221, 0.4347, 0.5358], ["Al", 0.7827, 0.2483, 0.6015], ["Al", 0.9641, 0.4812, 0.8029], ["O", 0.1415, 0.1111, 0.4636], ["O", 0.6394, 0.5936, 0.9853], ["O", 0.065, 0.233, 0.5333], ["Al", 0.1849, 0.2016, 0.9118], ["O", 0.3191, 0.6104, 0.5686], ["O", 0.3789, 0.9669, 0.9503], ["N", 0.1582, 0.5987, 0.4732], ["O", 0.8314, 0.12, 0.5677], ["Al", 0.8129, 0.2644, 0.7574], ["Al", 0.1248, 0.7897, 0.7451], ["O", 0.8413, 0.1517, 0.6431], ["N", 0.5211, 0.6046, 0.8928], ["O", 0.6463, 0.0101, 0.9553], ["N", 0.9068, 0.0365, 0.4941], ["Al", 0.5964, 0.4687, 0.7624], ["O", 0.4008, 0.8635, 0.5675], ["Al", 0.4196, 0.1077, 0.8605], ["Al", 0.3392, 0.8937, 0.517], ["Al", 0.0142, 0.637, 0.6826], ["Al", 0.2466, 0.4678, 0.7662], ["Al", 0.8594, 0.8406, 0.7306], ["O", 0.7859, 0.9606, 0.7085], ["O", 0.326, 0.1802, 0.894], ["Al", 0.8622, 0.5076, 0.8815], ["N", 0.8502, 0.3874, 0.9762], ["O", 0.7926, 0.6854, 0.6108], ["O", 0.3955, 0.719, 0.8272], ["Al", 0.7534, 0.9957, 0.5003], ["O", 0.2957, 0.7576, 0.4982], ["O", 0.0431, 0.1366, 0.8974], ["O", 0.5586, 0.4333, 0.8179], ["Al", 0.1937, 0.2299, 0.6486], ["O", 0.0573, 0.0703, 0.6818], ["Al", 0.4386, 0.7105, 0.5742], ["Al", 0.6944, 0.1073, 0.9107], ["O", 0.0618, 0.7111, 0.6374], ["O", 0.8811, 0.4154, 0.7633], ["O", 0.9134, 0.1093, 0.8259], ["Al", 0.5777, 0.572, 0.5107], ["Al", 0.4899, 0.6721, 0.6653], ["O", 0.4969, 0.3635, 0.7435], ["Al", 0.9402, 0.1806, 0.6861], ["O", 0.1665, 0.9371, 0.93], ["O", 0.0927, 0.4668, 0.5971], ["Al", 0.385, 0.3772, 0.6838], ["N", 0.285, 0.1486, 0.6873], ["O", 0.6341, 0.7651, 0.8323], ["Al", 0.213, 0.7745, 0.6569], ["Al", 0.2995, 0.0027, 0.5935], ["N", 0.2398, 0.5375, 0.8602], ["Al", 0.0554, 0.7016, 0.9189], ["O", 0.7147, 0.8426, 0.4863], ["Al", 0.3629, 0.3676, 0.5229], ["Al", 0.6698, 0.6764, 0.7284], ["Al", 0.6233, 0.1379, 0.8161], ["O", 0.2474, 0.609, 0.6474], ["O", 0.6369, 0.9758, 0.5417], ["O", 0.3081, 0.3607, 0.8014], ["O", 0.321, 0.6027, 0.7586], ["O", 0.5791, 0.125, 0.8731], ["Al", 0.5867, 0.0367, 0.591], ["O", 0.66, 0.0906, 0.4668], ["O", 0.0418, 0.2865, 0.6581], ["O", 0.4381, 0.0609, 0.6124], ["Al", 0.1817, 0.3754, 0.836], ["N", 0.7542, 0.7621, 0.7642], ["O", 0.3013, 0.2439, 0.4957], ["O", 0.4452, 0.5285, 0.6815], ["Al", 0.0179, 0.7776, 0.8196], ["O", 0.1411, 0.3403, 0.892], ["O", 0.9849, 0.838, 0.7626], ["N", 0.3643, 0.759, 0.6876], ["O", 0.9244, 0.3936, 0.85], ["O", 0.9394, 0.5012, 0.6729], ["Al", 0.5393, 0.3075, 0.6059], ["O", 0.5288, 0.7727, 0.9603], ["O", 0.4648, 0.9265, 0.4854], ["O", 0.5384, 0.7126, 0.53], ["Al", 0.0447, 0.0346, 0.9392], ["Al", 0.7918, 0.7101, 0.8186], ["O", 0.896, 0.7412, 0.6877], ["O", 0.5559, 0.6155, 0.7613], ["Al", 0.4217, 0.8884, 0.7179], ["Al", 0.1884, 0.1459, 0.5154], ["N", 0.8924, 0.361, 0.5814], ["O", 0.3083, 0.7444, 0.8974], ["N", 0.6905, 0.0028, 0.8029], ["Al", 0.6182, 0.6602, 0.9355], ["N", 0.5023, 0.2719, 0.6626], ["Al", 0.6235, 0.5089, 0.862], ["Al", 0.6555, 0.9337, 0.6829], ["O", 0.1175, 0.6708, 0.9708], ["Al", 0.2964, 0.5949, 0.7011], ["Al", 0.194, 0.035, 0.7163], ["O", 0.5013, 0.8336, 0.7616], ["Al", 0.5789, 0.8537, 0.5142], ["O", 0.1545, 0.1412, 0.9644]]}, "structure_after_r2scan": {"lattice_angstrom": [[11.336, 0.0, 0.0], [0.0, 11.336, 0.0], [0.0, 0.0, 31.897]], "sites_fractional": [["Ga", 0.9961, 0.0236, 0.446], ["Ga", 0.2375, 0.2225, 0.4384], ["Ga", 0.0158, 0.5102, 0.4564], ["Ga", 0.2109, 0.7148, 0.4437], ["Ga", 0.5266, 0.0087, 0.4414], ["Ga", 0.7418, 0.2127, 0.4499], ["Ga", 0.4876, 0.5081, 0.4385], ["Ga", 0.7199, 0.7313, 0.4433], ["As", 0.1175, 0.3714, 0.4033], ["As", 0.3836, 0.1181, 0.3989], ["As", 0.1128, 0.8733, 0.4049], ["As", 0.3653, 0.6317, 0.3962], ["As", 0.6213, 0.3627, 0.4058], ["As", 0.874, 0.1306, 0.3961], ["As", 0.6246, 0.8689, 0.3951], ["As", 0.8766, 0.6188, 0.4077], ["Ga", 0.0011, 0.2529, 0.3543], ["Ga", 0.2457, 0.9913, 0.3575], ["Ga", 0.9959, 0.7468, 0.358], ["Ga", 0.245, 0.4946, 0.3561], ["Ga", 0.5023, 0.2508, 0.3553], ["Ga", 0.7519, 0.9999, 0.3543], ["Ga", 0.496, 0.7479, 0.3529], ["Ga", 0.7486, 0.4941, 0.3598], ["As", 0.125, 0.125, 0.311], ["As", 0.375, 0.375, 0.311], ["As", 0.125, 0.625, 0.311], ["As", 0.375, 0.875, 0.311], ["As", 0.625, 0.125, 0.311], ["As", 0.875, 0.375, 0.311], ["As", 0.625, 0.625, 0.311], ["As", 0.875, 0.875, 0.311], ["Ga", 0.0, 0.0, 0.2666], ["Ga", 0.25, 0.25, 0.2666], ["Ga", 0.0, 0.5, 0.2666], ["Ga", 0.25, 0.75, 0.2666], ["Ga", 0.5, 0.0, 0.2666], ["Ga", 0.75, 0.25, 0.2666], ["Ga", 0.5, 0.5, 0.2666], ["Ga", 0.75, 0.75, 0.2666], ["As", 0.125, 0.375, 0.2221], ["As", 0.375, 0.125, 0.2221], ["As", 0.125, 0.875, 0.2221], ["As", 0.375, 0.625, 0.2221], ["As", 0.625, 0.375, 0.2221], ["As", 0.875, 0.125, 0.2221], ["As", 0.625, 0.875, 0.2221], ["As", 0.875, 0.625, 0.2221], ["Ga", 0.0, 0.25, 0.1777], ["Ga", 0.25, 0.0, 0.1777], ["Ga", 0.0, 0.75, 0.1777], ["Ga", 0.25, 0.5, 0.1777], ["Ga", 0.5, 0.25, 0.1777], ["Ga", 0.75, 0.0, 0.1777], ["Ga", 0.5, 0.75, 0.1777], ["Ga", 0.75, 0.5, 0.1777], ["As", 0.125, 0.125, 0.1333], ["As", 0.375, 0.375, 0.1333], ["As", 0.125, 0.625, 0.1333], ["As", 0.375, 0.875, 0.1333], ["As", 0.625, 0.125, 0.1333], ["As", 0.875, 0.375, 0.1333], ["As", 0.625, 0.625, 0.1333], ["As", 0.875, 0.875, 0.1333], ["Ga", 0.0001, 0.0031, 0.0866], ["Ga", 0.2514, 0.2534, 0.085], ["Ga", 0.0023, 0.5025, 0.0883], ["Ga", 0.2451, 0.7581, 0.0872], ["Ga", 0.5032, 0.9997, 0.0869], ["Ga", 0.7479, 0.2494, 0.0913], ["Ga", 0.491, 0.5013, 0.09], ["Ga", 0.7569, 0.7469, 0.091], ["As", 0.1253, 0.3881, 0.0396], ["As", 0.3853, 0.1269, 0.0369], ["As", 0.1293, 0.89, 0.0381], ["As", 0.3645, 0.6234, 0.0448], ["As", 0.6257, 0.3794, 0.0494], ["As", 0.865, 0.1286, 0.0442], ["As", 0.6441, 0.8737, 0.0457], ["As", 0.8824, 0.6353, 0.044], ["Ga", 0.9511, 0.2979, 0.0089], ["Ga", 0.2575, 0.013, 0.9875], ["Ga", 0.9976, 0.7642, 0.9949], ["Ga", 0.219, 0.5465, 0.9921], ["Ga", 0.5459, 0.2374, 0.0005], ["Ga", 0.7696, 0.9886, 0.9936], ["Ga", 0.5394, 0.709, 0.0149], ["Ga", 0.7609, 0.4952, 0.0065], ["O", 0.9317, 0.159, 0.7417], ["O", 0.1423, 0.8488, 0.6982], ["Al", 0.9026, 0.1607, 0.5287], ["Al", 0.9052, 0.7536, 0.6296], ["O", 0.463, 0.1551, 0.8079], ["Al", 0.2704, 0.5782, 0.5111], ["N", 0.9329, 0.8992, 0.6118], ["Al", 0.1431, 0.4653, 0.9047], ["O", 0.9897, 0.5319, 0.9062], ["O", 0.2494, 0.0042, 0.5336], ["O", 0.1241, 0.0228, 0.7698], ["O", 0.9543, 0.4501, 0.51], ["Al", 0.811, 0.9967, 0.609], ["Al", 0.3445, 0.5653, 0.9009], ["O", 0.801, 0.2707, 0.5016], ["O", 0.9347, 0.607, 0.8076], ["O", 0.1593, 0.0872, 0.604], ["Al", 0.2277, 0.6769, 0.8428], ["Al", 0.8118, 0.9627, 0.8339], ["Al", 0.7538, 0.3103, 0.9355], ["N", 0.2641, 0.4871, 0.9424], ["Al", 0.2943, 0.8814, 0.9011], ["Al", 0.4954, 0.734, 0.8629], ["Al", 0.6041, 0.3252, 0.6878], ["O", 0.8068, 0.202, 0.9], ["N", 0.6639, 0.9201, 0.623], ["O", 0.6227, 0.6034, 0.4614], ["Al", 0.5131, 0.9044, 0.9405], ["O", 0.3056, 0.9641, 0.8452], ["N", 0.4254, 0.4903, 0.4952], ["O", 0.4405, 0.3295, 0.5664], ["Al", 0.6516, 0.7549, 0.6254], ["N", 0.1702, 0.7752, 0.7976], ["Al", 0.9681, 0.3777, 0.6256], ["O", 0.4743, 0.8721, 0.8886], ["Al", 0.4232, 0.6713, 0.7751], ["N", 0.6069, 0.7428, 0.6819], ["Al", 0.9464, 0.2071, 0.8618], ["Al", 0.2246, 0.486, 0.6013], ["Al", 0.6253, 0.8415, 0.7872], ["Al", 0.6668, 0.5316, 0.6015], ["O", 0.7464, 0.5508, 0.8418], ["N", 0.5377, 0.643, 0.6091], ["Al", 0.2349, 0.9272, 0.7955], ["O", 0.4972, 0.9792, 0.6914], ["O", 0.1152, 0.6231, 0.7166], ["O", 0.1966, 0.8742, 0.6192], ["O", 0.6879, 0.4982, 0.5438], ["O", 0.7781, 0.9709, 0.8898], ["O", 0.704, 0.505, 0.7225], ["Al", 0.457, 0.3025, 0.7919], ["N", 0.8695, 0.8103, 0.8434], ["Al", 0.0191, 0.1219, 0.7868], ["O", 0.7192, 0.4322, 0.9033], ["Al", 0.0658, 0.3813, 0.5421], ["O", 0.6312, 0.2239, 0.9523], ["O", 0.699, 0.2347, 0.7942], ["O", 0.2548, 0.3413, 0.6292], ["O", 0.0856, 0.7164, 0.867], ["O", 0.6197, 0.1706, 0.5978], ["O", 0.718, 0.7216, 0.9142], ["O", 0.3049, 0.9425, 0.7454], ["Al", 0.8155, 0.3992, 0.5342], ["O", 0.0794, 0.2262, 0.8215], ["O", 0.9146, 0.9843, 0.9678], ["O", 0.2465, 0.4107, 0.7104], ["N", 0.6491, 0.3888, 0.6298], ["Al", 0.8265, 0.4192, 0.7078], ["Al", 0.412, 0.1006, 0.6672], ["Al", 0.0677, 0.9674, 0.6295], ["Al", 0.8237, 0.821, 0.8999], ["N", 0.7574, 0.2752, 0.7002], ["O", 0.1072, 0.4363, 0.7905], ["O", 0.9356, 0.7748, 0.9378], ["O", 0.2178, 0.4246, 0.5361], ["Al", 0.7508, 0.2508, 0.615], ["Al", 0.9576, 0.4553, 0.7996], ["O", 0.1371, 0.1058, 0.4614], ["O", 0.6332, 0.5868, 0.9862], ["O", 0.0558, 0.2228, 0.5329], ["Al", 0.1777, 0.1806, 0.9088], ["O", 0.3045, 0.6006, 0.5669], ["O", 0.3659, 0.9533, 0.9494], ["N", 0.1502, 0.5851, 0.4719], ["O", 0.803, 0.0711, 0.5591], ["Al", 0.8016, 0.2394, 0.7548], ["Al", 0.1118, 0.7637, 0.7434], ["O", 0.8289, 0.1279, 0.6395], ["N", 0.5105, 0.5857, 0.8937], ["O", 0.639, 0.9943, 0.9536], ["N", 0.901, 0.0356, 0.4915], ["Al", 0.609, 0.4546, 0.7672], ["O", 0.3805, 0.8491, 0.5664], ["Al", 0.4109, 0.0874, 0.857], ["Al", 0.3299, 0.8806, 0.5143], ["Al", 0.0003, 0.6112, 0.6804], ["Al", 0.2388, 0.4448, 0.7632], ["Al", 0.8475, 0.8181, 0.7294], ["O", 0.7732, 0.9373, 0.7066], ["O", 0.3176, 0.1651, 0.8891], ["Al", 0.8557, 0.4858, 0.878], ["N", 0.8442, 0.3771, 0.9764], ["O", 0.7751, 0.6636, 0.6111], ["O", 0.3858, 0.6943, 0.8262], ["Al", 0.7496, 0.9945, 0.5091], ["O", 0.2885, 0.7435, 0.4958], ["O", 0.0348, 0.1163, 0.8963], ["O", 0.5526, 0.4133, 0.819], ["Al", 0.1729, 0.1998, 0.6448], ["O", 0.0395, 0.04, 0.679], ["Al", 0.4243, 0.6988, 0.5732], ["Al", 0.6881, 0.0897, 0.909], ["O", 0.0449, 0.6875, 0.6354], ["O", 0.8758, 0.3884, 0.7596], ["O", 0.9065, 0.0882, 0.8246], ["Al", 0.5709, 0.5627, 0.5118], ["Al", 0.475, 0.6499, 0.6635], ["O", 0.5274, 0.3426, 0.7422], ["Al", 0.9269, 0.15, 0.6835], ["O", 0.1515, 0.9099, 0.924], ["O", 0.0712, 0.4473, 0.5929], ["Al", 0.3526, 0.3608, 0.6738], ["N", 0.2618, 0.1201, 0.6839], ["O", 0.6202, 0.7446, 0.8311], ["Al", 0.1961, 0.7505, 0.6541], ["Al", 0.2837, 0.9781, 0.591], ["N", 0.2335, 0.5128, 0.8585], ["Al", 0.045, 0.6818, 0.9176], ["O", 0.7125, 0.8374, 0.4898], ["Al", 0.3596, 0.3573, 0.5228], ["Al", 0.6583, 0.6577, 0.727], ["Al", 0.6185, 0.1178, 0.8155], ["O", 0.2291, 0.5834, 0.6446], ["O", 0.608, 0.9663, 0.5419], ["O", 0.3085, 0.3413, 0.7972], ["O", 0.3119, 0.5805, 0.7554], ["O", 0.5707, 0.1062, 0.8719], ["Al", 0.5683, 0.0219, 0.5917], ["O", 0.6535, 0.0827, 0.4697], ["O", 0.0257, 0.2592, 0.6556], ["O", 0.4186, 0.0432, 0.6114], ["Al", 0.1797, 0.3539, 0.8339], ["N", 0.741, 0.743, 0.7634], ["O", 0.2932, 0.2349, 0.496], ["O", 0.4277, 0.5047, 0.6776], ["Al", 0.0069, 0.7517, 0.8182], ["O", 0.1313, 0.3191, 0.8899], ["O", 0.9726, 0.811, 0.7613], ["N", 0.3483, 0.7362, 0.6844], ["O", 0.9163, 0.3709, 0.8471], ["O", 0.9278, 0.4744, 0.67], ["Al", 0.5232, 0.2922, 0.6088], ["O", 0.5152, 0.7616, 0.961], ["O", 0.4552, 0.9104, 0.4824], ["O", 0.5275, 0.7036, 0.5299], ["Al", 0.0414, 0.0124, 0.9375], ["Al", 0.779, 0.6901, 0.8173], ["O", 0.8827, 0.7159, 0.687], ["O", 0.5471, 0.5923, 0.7607], ["Al", 0.4075, 0.8643, 0.7158], ["Al", 0.1786, 0.1339, 0.5142], ["N", 0.8648, 0.3295, 0.5833], ["O", 0.2988, 0.723, 0.8956], ["N", 0.6814, 0.9812, 0.8016], ["Al", 0.6041, 0.6489, 0.9362], ["N", 0.4731, 0.2532, 0.6634], ["Al", 0.6142, 0.49, 0.8638], ["Al", 0.6408, 0.9133, 0.6817], ["O", 0.1072, 0.6603, 0.9702], ["Al", 0.2808, 0.5747, 0.6984], ["Al", 0.1761, 0.0072, 0.7137], ["O", 0.4883, 0.8103, 0.7597], ["Al", 0.5705, 0.8432, 0.5127], ["O", 0.154, 0.1188, 0.9614]]}, "definitions": "The barrier for holes is the channel's valence edge less the insulator's, and that for electrons is the insulator's conduction edge less the channel's. By our own rule, the glass's valence edge passes over one filled level for every 20 anions, which in oxides usually puts it 0.2 to 0.7 eV under the highest, and with nitrogen can put it further. Its conduction edge passes over up to as many empty levels that are spread over fewer than ten atoms.", "run_times": ["r²SCAN and HSE06 on the channel's crystal in our DFT code (8 atoms): 46 s on 16 vCPUs (Intel Xeon).", "melt, quench and vibrations of the glass with PET-MAD, 6 runs (130 atoms): 1,934 to 3,005 s each on 4 vCPUs (AMD EPYC).", "r²SCAN relaxation of the glass in our DFT code, 6 runs (130 atoms): 76 to 394 s each on 16 vCPUs (AMD EPYC, Intel Xeon).", "levels of the glass in our DFT code, once with HSE06 and twice with dielectric-dependent PBE0, 6 runs (130 atoms): 138 to 437 s each on 16 vCPUs (AMD EPYC, Intel Xeon).", "melt and quench of the insulator on the channel with PET-MAD, 10 runs (262 atoms): 598 to 1,761 s each on 16 vCPUs (AMD EPYC, Intel Xeon).", "r²SCAN relaxation of the stack in our DFT code, 10 runs (262 atoms): 193 to 485 s each on 16 vCPUs (Intel Xeon)."]}